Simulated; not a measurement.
{"fragment": "Pt(CH2)(CH3)(CO)2", "formula": "PtC4H5O2", "face": "PtSi(011)", "about": "Part of a network of reactions for the thermal atomic layer deposition of PtSi on itself. The slab was cut from the crystal at rev-vdW-DF2's lattice (a = 5.657, b = 3.626, c = 5.967 Å), and is 8.2 Å thick, with its lowest 50% of atoms held and Si outermost. In rev-vdW-DF2 it had the lowest surface energy of 37 endings of 9 low-index faces that aren't polar, each in its smallest cell, at chemical potentials midway between those of the film's equilibria with its two neighbouring solids. In rev-vdW-DF2's tests of this slab with Cl, CO and an adatom, a finer k-mesh than the energies' moved an energy of adsorption by up to 0.02 eV (1.4%), and more held layers by 0.11 eV (9.7%), where the percentages are of those energies' mean size.", "method": "Plane-wave PAW DFT. rev-vdW-DF2 made the structures and vibrations, from starts that learned potentials proposed, and r²SCAN+rVV10, optB88-vdW and RPBE are single points on those structures. optB88-vdW is close kin to rev-vdW-DF2, so their agreement shows little, and RPBE has no dispersion, so it binds large fragments too weakly. A star marks what is adsorbed. Each fragment is alone in its cell on a clean face, where a film that grows is crowded and rough. Energies are electronic, with no zero-point energy unless they say so. The slab is Pt48Si48, with its lowest 48 atoms held, in a cell of 1.58 nm² by 25 Å, with a dipole correction. Its k-mesh is 2×2 shifted for structures and 2×2 shifted for energies, which are extrapolated from a Gaussian smearing of 0.2 eV. Each energy had a search for lower electronic states. rev-vdW-DF2's also tested for a magnet, and the other methods have spin only where it found one. Free molecules and solids were relaxed in rev-vdW-DF2 too, in cells and meshes of their own, and each method has one cutoff for them and the slab. Atoms count as bonded within 1.22 times the sum of their covalent radii plus 0.1 Å, and hollows of different stacking aren't told apart. Wavenumbers are with the slab held still, so by the reduced mass the stretch of a bond to one of its atoms is too low, by up to about half where that atom is much the lighter.", "search": "The learned potential PET-MAD relaxed 112 starts, which were made by docking it at random sites. It then tried 96 changes to the lowest. Another learned potential relaxed 144 more starts. DFT relaxed 5 of the proposed structures.", "known_errors": ["Against 9 binding energies of H, O and small molecules on Ru, Rh and Ir, derived from measurements, the mean absolute error was 0.33 eV (29% of the mean size) in rev-vdW-DF2, 0.49 (43%) in r²SCAN+rVV10, 0.33 (29%) in optB88-vdW and 0.29 (25%) in RPBE. In rev-vdW-DF2, all of them were too strong. RPBE's error is mostly that of NH₃ and two alkanes, which it binds too weakly or not at all. In rev-vdW-DF2, 7 differences between them of over 0.2 eV (0.61 on average) were 25% off, and 100% had the right sign. So rev-vdW-DF2 missed our pass mark (0.2 eV and 25%, with differences under 50% off and 85% right in sign). Trends between faces are barely tested. No measured case had a halogen, a precursor or a large ligand, or was on Mo or a compound.", "In all 26 whole reactions that were checked against tabulated enthalpies (of metal halides, carbonyls and RuO₄), all four methods put the way from the gaseous precursor to the film too far uphill, by a mean 1.6 to 1.9 eV a molecule (47% to 57% of the mean size). Their spread doesn't show this error, and how it's shared among the steps is unknown.", "A random 75 early fragments were searched again, about three times as hard and from another seed. In rev-vdW-DF2 that found a state over 0.1 eV lower (3% of a mean formation energy) in 6 of them, by at most 0.8 eV. The larger ones among them had had about 50 to 65 starts on PET-MAD, where later ones have 112."], "first_starts_that_became_something_else_on_PET-MAD": {"Pt(C2H5)(CO)2*": 4, "Pt(CH2)(CO)2* + CH3*": 4, "Pt(CH2)(CH3)(CO)* + CO*": 2}, "formation_energy_eV": {"reaction": "Pt(solid) + 4 CH4(g) + 2 H2O(g) → Pt(CH2)(CH3)(CO)2* + 7.5 H2(g)", "rev-vdW-DF2": 4.71, "r²SCAN+rVV10": 5.07, "optB88-vdW": 4.47, "RPBE": 5.74, "range": "1.27 eV, 25% of their mean size (0.60 eV without RPBE)", "signs": "agree"}, "in_rev-vdW-DF2": {"bonded": "Pt to 1 Pt and 1 Si; C to 1 Si", "bonds_to_the_slab_Å": {"Pt1–Si(s)": [2.46], "Pt1–Pt(s)": [3.04], "C2–Si(s)": [1.84]}, "own_bonds_Å": {"Pt1–C2": 2.26, "Pt1–C5": 2.18, "Pt1–C9": 1.91, "C9–O10": 1.15, "Pt1–C11": 1.94, "C11–O12": 1.15}, "bader_charge_e": -0.94, "bader_charges_e": {"Pt1": 0.23, "C2": -0.9, "C5": -0.15, "C9": 1.01, "O10": -1.09, "C11": 0.98, "O12": -1.11}, "work_function_eV": {"clean": 5.07, "with_it": 4.89}, "d_band_centre_of_the_bonded_atoms_when_clean_eV": -3.52, "largest_move_of_a_slab_atom_Å": 0.12, "poses_and_their_eV_above_it_on_the_structures_mesh": [["Pt to 1 Pt and 1 Si; C to 1 Si", 0.0], ["Pt to 1 Pt and 1 Si; C to 1 Si (×2)", 0.09], ["Pt to 1 Si; C to 1 Si", 0.11], ["Pt to 1 Si; C to 1 Si", 0.18], ["Pt to 1 Pt and 1 Si; C to 1 Si", 0.24]], "structure_Å": "Pt1 0.00 0.00 1.97; C2 0.36 -2.22 1.77; H3 1.39 -2.45 2.07; H4 -0.34 -2.76 2.43; C5 -0.45 2.10 2.32; H6 -1.22 2.42 1.61; H7 0.44 2.73 2.19; H8 -0.82 2.19 3.35; C9 1.60 0.15 2.99; O10 2.59 0.26 3.57; C11 -1.87 -0.37 2.29; O12 -2.99 -0.56 2.49; Pt(s) -0.80 -0.36 -0.95; Si(s) 1.18 0.79 -0.04; Si(s) 0.05 -2.47 -0.03"}, "run_times": ["a search for a fragment's poses with the learned potential PET-MAD (108 atoms): 695 s on 16 vCPUs (AMD EPYC).", "relaxations with a learned potential, and not DFT (108 atoms): 31 s on one shared H100.", "rev-vdW-DF2 relaxation of a slab, 6 runs (96 to 108 atoms): 43 to 1,783 s each on 16 vCPUs (AMD EPYC, Intel Xeon).", "rev-vdW-DF2 single point on a slab, with a search for lower electronic states, 4 runs (96 to 108 atoms): 25 to 1,720 s each on 16 vCPUs (AMD EPYC, Intel Xeon).", "r²SCAN+rVV10 single point on a slab, with a search for lower electronic states, 2 runs (96 to 108 atoms): 137 to 159 s each on 16 vCPUs (AMD EPYC).", "optB88-vdW single point on a slab, with a search for lower electronic states, 2 runs (96 to 108 atoms): 42 to 47 s each on 16 vCPUs (AMD EPYC).", "RPBE single point on a slab, with a search for lower electronic states, 2 runs (96 to 108 atoms): 25 to 45 s each on 16 vCPUs (AMD EPYC).", "rev-vdW-DF2 force constants of an adsorbate by finite differences in the DFT code, 2 runs (108 atoms): 748 to 924 s each on 16 vCPUs (AMD EPYC)."]}